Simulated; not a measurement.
{"formula": "CaCO3", "space_group": "R-3c", "property": "core-level binding energy in X-ray photoemission", "of": {"line": "C 1s"}, "method": {"name": "HSE06 without the valence electrons' spin–orbit coupling, with a core electron taken out of one atom in a supercell of 80 atoms, and the valence electrons relaxed (ΔSCF)", "program": "dft", "known_error": "In our tests without moments, this calculation in HSE06 missed 25 measured lines of B to Ti by 0.45 eV on average, mostly on the low side."}, "notes": ["The hole leaves the supercell charged. The DFT code adds 0.77 eV for its periodic images, with the electrons' permittivity of 2.3 to 2.8 that it gives in r²SCAN.", "Counted from the valence band's top, an energy tells as much of that top as of the atom's charge, and a spectrum that is counted from the Fermi level would lie higher.", "The energies are the calculation's own, with no measured line to set their scale. In the supercell, the DFT code's search for a lower state of the electrons was off. Satellites, vibrations and surfaces are left out.", "The remaining notes are on the crystal's structure and ground state.", "The gap in r²SCAN is typically 20 to 30% too narrow, by our tests."], "structure": {"cell": {"a": 5.003, "c": 16.97}, "sites": [["Ca", "6b", 0, 0, 0], ["C", "6a", 0, 0, 0.25], ["O", "18e", 0.2571, 0, 0.25]], "relaxed_in": "r²SCAN", "starting_structure": "a measured one from the Crystallography Open Database"}, "values": {"binding_energy_from_the_valence_band_top_eV": 286.59, "counted_from": "the valence band's top"}, "ground_state": {"method": "r²SCAN", "program": "dft", "energy_above_hull_meV_per_atom": 0, "magnetic_order": "none"}, "notes_on_the_results": {"notes": ["The same calculation in plain r²SCAN gives 287.73 eV. Part of that difference is the core's own, and alike in all of the element's crystals."]}, "run_times": {"this_property": ["HSE06 single point (10 atoms, 32 k-points): 7 s on 16 vCPUs (AMD EPYC).", "r²SCAN DFPT permittivity and Born charges with their ground state (10 atoms, 108 k-points): 27 s on 16 vCPUs (AMD EPYC).", "pydefect, image-charge correction: 2 s on 4 vCPUs (AMD EPYC).", "HSE06 ΔSCF core-level binding energy from a ground state and a spin-polarised core-hole run (80 atoms, 4 k-points): 12 min on 16 vCPUs (AMD EPYC).", "r²SCAN single point (10 atoms, 32 k-points): 3 s on 4 vCPUs (Intel Xeon).", "r²SCAN ΔSCF core-level binding energy from a ground state and a spin-polarised core-hole run (80 atoms, 4 k-points): 45 s on 16 vCPUs (AMD EPYC).", "Together these used 3.6 vCPU-hours."]}}